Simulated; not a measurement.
{"formula": "Cs5Au3H", "space_group": "I4/mcm", "property": "lattice thermal conductivity", "of": {"temperature_K": 600}, "method": {"name": "the phonons' Boltzmann equation by relaxation times, with three-phonon and isotope scattering but none by electrons, and wave-like tunnelling between branches, on forces from r²SCAN", "program": "The DFT code and phono3py 4.13, with our own scripts for the force constants", "known_error": "In our tests near 300 K, some in PBEsol, crystals that were too anharmonic for this method or had imaginary modes came out at 0.3 to 4 times the measured value."}, "notes": ["The crystal is taken as perfectly ordered, and any mixing of its elements on one kind of site, as in a solid solution, would usually lower the conductivity, and greatly if their masses differ widely.", "In r²SCAN the crystal has no gap, or one of under 0.1 eV. Heat that electrons carry, which is most of a good metal's, is left out, and so is their scattering of phonons. In our test, InAs, InSb and black phosphorus, whose calculated gaps are under 0.1 eV, came within 13% of their measured conductivities. Cu, TiC and θ-TaN came within 15% of the lattice's part in published calculations that have that scattering, but W was 4 times as high. Al was about 2 to 3.5 times as high as published even without it. TiN, HfN, TaC and NbC, which were checked for their high values, were 4 to 9 times as high as published lattice parts.", "Hydrogen's zero-point motion is large, and its effect on the force constants is left out. An element's sites are numbered in the order in which the structure lists them.", "The supercells' electrons are smeared by 0.2 eV, which weakens any anomaly that comes from the Fermi surface.", "Wavevectors q are in the reciprocal axes of the conventional cell.", "The values leave out spin–orbit coupling."], "caution": "Some of these results are doubtful; see the notes after them.", "values": {"conductivity_W_per_m_K": null}, "structure": {"cell": {"a": 9.193, "c": 17.755}, "sites": [["Cs", "4c", 0, 0, 0], ["Cs", "16l", 0.1728, 0.6728, 0.1457], ["Au", "4a", 0, 0, 0.25], ["Au", "8h", 0.3898, 0.8898, 0], ["H", "4b", 0, 0.5, 0.25]], "relaxed_in": "r²SCAN", "starting_structure": "a calculated one from the Alexandria database"}, "ground_state": {"method": "r²SCAN", "program": "dft", "energy_above_hull_meV_per_atom": 28, "magnetic_order": "none"}, "notes_on_the_results": {"notes": ["The conductivity isn't settled, since the fitted force constants give imaginary phonons, among them one of 1i cm⁻¹ at q = (0, 0, 1/3) (in the Brillouin zone of I4/mcm), moving the atoms mostly perpendicular to c, with 55% of its kinetic energy on Cs (45% on Cs2) and 45% on Au (32% on Au2 and 13% on Au1), which may be the fit's error or a real instability.", "With the imaginary modes simply left out, phono3py gives 0.13 W/(m K) at 600 K, as a mean over directions, with principal values from 0.12 to 0.14. That is by relaxation times and tunnelling, and without four-phonon scattering. It may be far off, and counts as no value. In our test in DFT, five real crystals with modes of up to 110i cm⁻¹ came out at 0.3 to 1.9 times their measured conductivities.", "In its harmonic spectrum, by frozen waves, a mode at Γ or on the zone's boundary is too soft, beside the calculation's noise, to be sure of its frequency or that it's real."]}, "run_times": {"this_property": ["Drawing of randomly displaced supercells: 1 s on 4 vCPUs (Intel Xeon).", "r²SCAN single point, 70 runs: from 29 s (54 atoms, 9 k-points) to 6.4 min (90 atoms, 2×2×2 k-mesh) on 16 vCPUs (Intel Xeon), summing to 2.1 h.", "phono3py, harmonic phonons, after a fit of force constants to given forces (18 atoms, 490 q-points): 44 s on 16 vCPUs (AMD EPYC).", "phono3py, phonon Boltzmann transport by relaxation times with three-phonon scattering, after a fit of force constants to given forces (18 atoms, 490 q-points): 3.3 min on 16 vCPUs (AMD EPYC).", "Together these used 35 vCPU-hours."]}}